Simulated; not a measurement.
{"formula": "Y3SeS2", "space_group": "P-3m1", "property": "relaxed structure and formation energy", "method": {"name": "r²SCAN", "program": "dft", "known_error": "On compounds other than oxides and halides in our tests, it missed measured formation enthalpies by 0.06 eV per atom and volumes by 1.6% on average. Its competing phases and elements may have used any of our builds. Put on one zero, their energies agreed within 0.13 meV per atom in nine of ten, but about one magnetic run in fifty ended in another state."}, "notes": ["A learned potential took the relaxation's first steps, and DFT finished it. No distortion of lower symmetry was looked for, except any that an order of spins or orbitals brings, so the crystal may be unstable against one.", "The hull is built from a list of measured and predicted phases of these elements, in the same method. Most of those were relaxed by a learned potential and then loosely by DFT, which in a few left the potential's cell as it was.", "In our tests the cohesive energies of 22 transition metals missed by 0.4 eV per atom on average, and a compound carries its elements' errors in proportion.", "The states at the Fermi level are averaged over about 0.1 eV.", "A label such as Y1 counts that element's sites, in the structure's order.", "The formation energy is relative to hcp Y (ferromagnetic in r²SCAN, unlike the real metal; the moments lower that metal by about 40 meV per Y atom), trigonal Se and orthorhombic S₈.", "Our list of phases has no other structure of this formula, so none was compared."], "values": {"formation_energy_eV_per_atom": -2.178, "energy_above_hull_meV_per_atom": 13, "cohesive_energy_eV_per_atom": 5.64, "band_gap_eV": 0.0, "states_at_fermi_level_per_eV_per_atom": 0.48, "unenhanced_sommerfeld_coefficient_mJ_per_K2_per_mol_of_atoms": 1.12, "density_g_per_cm3": 5.15, "volume_Å3_per_atom": 22.01, "magnetic_order": "none", "dimensions_of_bonding": 3, "is_polar": false, "nearest_neighbours_Å": {"Y–S": 2.75, "Y–Se": 2.89}, "neighbours": {"Y1": "6 S at 2.77 Å [YS₆ octahedron]", "Y2": "3 S at 2.75 Å and 3 Se at 2.89 Å [YS₃Se₃ octahedron]", "Se": "6 Y at 2.89 Å", "S": "6 Y (3 at 2.75 and 3 at 2.77 Å)"}, "shortest_distances_of_other_pairs_Å": {"Y–Y": 3.85}, "lowest_mixture_of_other_formulas": [{"formula": "Y4SeS3", "space_group": "P6_3/mmc", "share_of_atoms": 0.667, "formation_energy_eV_per_atom": -2.21, "structure_is_from": "Alexandria"}, {"formula": "Y2SeS", "space_group": "R-3m", "share_of_atoms": 0.333, "formation_energy_eV_per_atom": -2.153, "structure_is_from": "Alexandria"}], "energy_above_that_mixture_meV_per_atom": 13}, "structure": {"cell": {"a": 3.957, "c": 9.736}, "sites": [["Y", "1a", 0, 0, 0], ["Y", "2d", "1/3", "2/3", 0.318], ["Se", "1b", 0, 0, 0.5], ["S", "2d", "1/3", "2/3", 0.8385]], "relaxed_in": "r²SCAN", "before_relaxation": {"source": "a calculated one from the Open Quantum Materials Database", "space_group": "P-3m1", "cell": {"a": 3.968, "c": 9.734}, "sites": [["Y", "1a", 0, 0, 0], ["Y", "2d", "1/3", "2/3", 0.3173], ["Se", "1b", 0, 0, 0.5], ["S", "2d", "1/3", "2/3", 0.8387]]}}, "notes_on_the_results": {"notes": ["Through its 6 S, Y1 shares edges with 12 Y, and corners with 6 Y (Y–S–Y 179°). Through its 3 Se and 3 S, Y2 shares edges with 12 Y, and corners with 6 Y (Y–S/Se–Y 179 to 180°).", "The relaxed crystal is itself among the listed phases, one from OQMD.", "No lower state came from starting with parallel spins."]}, "run_times": {"relaxation_and_ground_state": ["The learned potential PET-MAD, first guess at the structure, which DFT may not use (6 atoms): 14 s on 4 vCPUs (AMD EPYC).", "r²SCAN single point, 5 runs (6 atoms): from 5 s (243 k-points, light settings) to 11 s (735 k-points) on 4 vCPUs (AMD EPYC), summing to 40 s.", "r²SCAN relaxation (6 atoms, 400 k-points, 4 steps): 18 s on 4 vCPUs (AMD EPYC).", "r²SCAN relaxation (6 atoms, 735 k-points, 4 steps): 7 s on 16 vCPUs (AMD EPYC).", "r²SCAN single point with band energies (6 atoms, 400 k-points, bands at 235 k-points): 13 s on 4 vCPUs (AMD EPYC).", "Together these used 7.5 vCPU-minutes."]}}